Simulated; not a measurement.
{"film": "amorphous InGaZnO₄ (cooled at 3 K/ps)", "defect": "two H in an oxygen vacancy", "method": "Plane-wave PAW DFT in VASP 6.6.1, with the potentials In_d, Ga_d_GW, Zn, O and H, at 450 eV, in a periodic amorphous cell of about 72 metal atoms, made self-consistent at the one k-point (¼, ¼, ¼). Each run begins with a rough one in PBEsol, which in a charged cell gives a BRMIX warning, as it starts from neutral atoms. Every run is a single point at a structure that r²SCAN relaxed in our DFT code, in a cell that a learned potential had quenched. A defect's structure is a minimum from a search about one site. It needn't be the lowest there, nor its charge the stable one. The cell has one defect for about 100 O, and a uniform background cancels any charge. Its O are matched to the perfect film's by the least movement, which also names any vacant site, and a distance from the defect is from the nearest of that site and its H. r²SCAN and LAK are meta-GGAs, and HSE06 is a screened hybrid. A shift is a core electron's binding energy, as XPS sees it, less its element's mean in the perfect cell. An initial-state shift has no hole, and is that of the depth of r²SCAN's 1s level, for the metals too. A shift with the hole comes from the cost in total energy of taking an electron from one atom's O 1s, In 3d, Ga 2p or Zn 2p shell and out of the cell, while the valence electrons relax, without spin, and the atoms and the other core electrons are held. That cost less the 1s level's depth is set against its mean over eight O, or two atoms of that metal, drawn at random from the perfect cell, and the difference is added to the initial-state shift. A defect's cell is aligned with the perfect one on the levels of the half of the atoms that lie furthest from the defect. The atoms described are any hydroxyl's O, the nearest metal to any H on metal and, where electrons are trapped, the nearby metal or pair of metals whose spheres gain most s electrons in r²SCAN. Beside an H, those must also match the metals that hold the electrons in our DFT code. If that leaves no O or no metal, the most changed one is added, which is that within 4 Å whose 1s level the defect moves most, up or down. In, Ga and Zn count as bonded to O within 2.65, 2.35 and 2.5 Å, and to H within 2.45, 2.2 and 2.25, and H to O within 1.3.", "film's_making": "The film is modelled by 8 cubic, periodic and stoichiometric cells of 168 atoms, with no surface and no hydrogen of their own. A learned potential cooled each from a melt, at 3 K/ps from 1,900 to 700 K, at no pressure. r²SCAN relaxed the cells to zero pressure, though a cube keeps a shear stress of about 1 GPa, and aged them: it put a vacancy (neutral, and +2) or a proton at each O, or a hydride beside each metal atom, relaxed, undid that and relaxed again, and kept any form that was over 0.04 eV lower with no O–O or metal–metal bond. A wider search can still find lower ones. A sputtered or ALD film isn't made so, and its structure may differ.", "known_errors": "An initial-state shift can have the wrong sign beside a defect: in our first 450 or so defects, r²SCAN's hole added 0.4 to 1.0 eV at a hydroxyl, and took 0.3 to 1.0 eV from a metal with trapped electrons, 0.2 ± 0.1 from a hydride's metal and 0.1 ± 0.2 from an O beside a vacancy. Beside a charged defect that was alone, with no free carriers, the shifts would be roughly 0.2 eV higher for each positive charge and lower for each negative one, which can be 100% of them, and that isn't added. The few drawn atoms leave the zero of the shifts with a hole unsure by about 0.04 eV, or 8% of a shift of 0.5 eV. In five defects' cells, a cutoff of 600 eV or four k-points moved r²SCAN's shifts by at most 0.01 eV, or 2% of their mean size. Between gases, such shifts were within about 5% of those of PySCF with all electrons, though each metal had only two or three gases. No larger cell was tried, and no second code has repeated a film.", "lab_check": "Against hydroxyls' measured O 1s shifts in eight crystalline hydroxides and oxyhydroxides, r²SCAN's were 14% (0.16 eV) off on average, mostly too small, which passes our bar of 25%. LAK's and HSE06's were 12% off. In amorphous InGaZnO₄, ZnGa₂O₄ and ZnAl₂O₄, seven separations of O 1s from a metal's line, less the same in that metal's own oxide, were 92% (0.23 eV) off in r²SCAN, which misses that bar, though the sources themselves scatter by 0.1 to 0.3 eV. The shifts of metal–metal bonds in GaSe and InSe had the right sign and were 33% too small, but are too few for a test. No shift at a vacancy or a hydride was checked.", "series": "XPS shifts: pairs of H in oxygen vacancies in amorphous InGaZnO₄ (cooled at 3 K/ps)", "cell": {"name": "cell 3, site 72", "atoms_with_no_defect": "In24 Ga24 Zn24 O96", "side_Å": 12.85, "film's_density_g/cm³": 5.88}, "charge": "+2", "hydrogen_is": "one H on metal and a hydroxyl", "metals_about_the_vacant_site_in_the_perfect_film": "InGaZn2", "atoms_within_4_Å_of_the_defect_or_described_below,_by_their_numbers_in_this_cell,_xyz_in_Å": "the vacant site: -0.17 -0.49 0.40; H 167: 0.00 0.00 0.00; H 168: -2.01 -1.27 2.24; O 118: -1.97 -0.79 1.36; O 88: -1.38 -2.17 3.40; Ga 43: -0.15 1.26 1.05; Zn 51: 0.86 -0.17 -1.45; Zn 69: -2.22 -1.86 -0.18; In 15: 0.47 -1.81 2.60; O 99: 2.06 -0.84 1.79; O 136: 1.31 2.32 0.71; O 81: -3.48 0.93 3.07; O 101: -4.36 -2.44 3.15; O 97: -1.75 2.06 0.72; O 107: 0.28 0.78 2.86; O 142: 2.06 -1.68 -0.91; In 3: -3.43 0.77 0.88; Ga 46: -4.52 -0.56 3.39; O 143: -0.33 -0.61 -2.92; O 149: -1.01 -2.97 -1.13; O 123: 1.52 1.58 -2.15; Zn 61: -1.31 -1.83 5.28; Zn 64: -4.95 -2.52 1.28; O 150: -5.20 -0.52 1.48; In 13: -1.52 -4.45 3.32; O 77: -3.22 -0.24 -1.08; Ga 31: 3.11 -1.71 0.60; In 17: -2.13 0.46 -2.75; O 104: -3.94 -2.87 -0.31; O 125: 0.32 -3.97 1.81; O 98: -4.02 -0.86 5.21; O 94: -2.95 -4.85 1.83; Zn 71: 2.37 0.86 2.82; Ga 44: 2.19 2.96 -0.83; Ga 42: -4.07 -2.80 5.07; O 116: -1.77 2.47 -2.43", "about_this_form": ["The film doesn't go back once this defect is undone, so its changes include a lasting rearrangement."], "atoms": [{"line": "O 1s of atom 118", "is": "a hydroxyl's O", "neighbours_(and_how_many_O_each_metal_has)": "Zn at 1.88 Å (4 O), In at 2.20 Å (6 O); H at 0.997 Å", "from_the_defect_Å": 1.0, "in_the_perfect_film": "Ga at 1.86 Å (5 O), Zn at 1.88 Å (5 O), In at 2.10 Å (6 O), Zn at 2.15 Å (5 O)", "moved_from_there_Å": 0.97, "initial-state_shift_in_r²SCAN_eV": 0.25, "of_which_the_change_from_the_perfect_film_eV": 1.16, "shift_with_the_hole_eV": {"r²SCAN": 0.65, "LAK": 0.73, "HSE06": 0.63}}, {"line": "Ga 2p of atom 43", "is": "the nearest metal to an H on metal", "neighbours": "O at 1.81, 1.83 and 1.92 Å; H at 1.65 Å; nearest metal Zn at 3.06 Å", "from_the_defect_Å": 1.65, "in_the_perfect_film": "O at 1.81, 1.84, 1.88 and 1.92 Å; nearest metal Zn at 3.07 Å", "moved_from_there_Å": 0.13, "initial-state_shift_in_r²SCAN_eV": 0.13, "of_which_the_change_from_the_perfect_film_eV": 0.25, "shift_with_the_hole_eV": {"r²SCAN": -0.05, "LAK": -0.04, "HSE06": -0.04}}], "other_atoms_within_4_Å": {"columns": "the atom (and its neighbours), its distance from the defect in Å, its initial-state shift in r²SCAN, and the change in that from the perfect film, in eV", "rows": ["O 88 (In2Zn, was In2GaZn) 1.60 0.22 -0.09", "Zn 51 (3 O and 1 H, was 4 O) 1.70 0.44 0.46", "Zn 69 (4 O, was 5 O) 2.49 0.26 0.41", "In 15 (5 O, was 6 O) 2.57 0.77 0.22", "O 99 (InGaZn) 2.65 0.17 0.40", "O 136 (Ga2Zn) 2.75 -0.21 -0.07", "O 81 (InGa2) 2.77 -0.07 0.26", "O 101 (Ga2Zn2) 2.78 -0.41 0.34", "O 97 (InGaZn) 2.79 -0.30 -0.01", "O 107 (InGa2Zn) 2.80 0.41 0.07", "O 142 (Ga2Zn) 2.81 0.28 0.11", "In 3 (6 O) 2.83 -0.05 0.34", "Ga 46 (5 O) 2.85 -0.16 0.45", "O 143 (In2Zn) 3.00 -0.33 0.11", "O 149 (InGaZn) 3.03 0.49 0.18", "O 123 (InGaZn2) 3.07 -0.03 0.00", "Zn 61 (4 O) 3.17 0.56 0.16", "Zn 64 (4 O, was 5 O) 3.33 0.20 0.62", "O 150 (In2GaZn, was In2Zn2) 3.36 0.25 0.50", "In 13 (6 O) 3.39 0.04 -0.21", "O 77 (In3Zn) 3.40 0.20 0.37", "Ga 31 (4 O) 3.51 0.00 0.28", "In 17 (5 O) 3.51 0.07 0.20", "O 104 (InZn3) 3.58 0.38 0.84", "O 125 (In4) 3.59 0.75 -0.03", "O 98 (InGa2, was Ga2Zn) 3.61 -0.55 -0.24", "O 94 (InGaZn) 3.72 -0.15 0.11", "Zn 71 (4 O) 3.76 0.29 0.15", "Ga 44 (5 O) 3.78 -0.46 -0.07", "Ga 42 (5 O) 3.82 -0.33 0.00", "O 116 (In3) 3.89 -0.55 0.02"]}, "initial-state_shifts_in_r²SCAN_of_the_cell's_94_O_other_than_a_hydroxyl's": {"mean_change_from_the_perfect_film_of_the_18_within_4_Å_eV": 0.16, "greatest_eV": {"here": 1.07, "at_the_same_sites_in_the_perfect_film": 1.07}, "number_over_+0.8_eV": {"here": 1, "at_the_same_sites_in_the_perfect_film": 1}}, "rough_addition_to_the_shifts_beside_the_defect_if_it_were_alone,_with_no_background_or_free_carriers,_as_a_point_charge_in_the_film's_calculated_static_permittivity_eV": 0.41, "mean_seconds_for_one_hole_on_16_vCPUs,_with_the_last_two_starting_from_r²SCAN's_orbitals": {"the start in PBEsol": 226, "r²SCAN": 322, "LAK": 318, "HSE06": 2228}, "run_times": ["r²SCAN ground state, with core levels and field gradients, in VASP, 2 runs (168 to 169 atoms): 827 to 847 s each on 16 vCPUs (AMD EPYC).", "single points with a core hole in r²SCAN, then LAK, then HSE06, in VASP, 2 runs (169 atoms): 2,734 to 3,458 s each on 16 vCPUs (AMD EPYC, Intel Xeon).", "LAK ground state, with core levels and field gradients, in VASP (169 atoms): 938 s on 16 vCPUs (AMD EPYC).", "HSE06 ground state, with core levels and field gradients, in VASP (169 atoms): 2,441 s on 16 vCPUs (AMD EPYC)."]}